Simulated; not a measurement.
{"formula": "Cu3InO6", "space_group": "Cmmm", "property": "relaxed structure and formation energy", "method": {"name": "r²SCAN", "program": "dft", "known_error": "On oxides and halides in our tests, it missed measured formation enthalpies by 0.07 eV per atom and volumes by 1% on average. Its competing phases and elements may have used any of our builds. Put on one zero, their energies agreed within 0.13 meV per atom in nine of ten, but about one magnetic run in fifty ended in another state."}, "notes": ["A learned potential took the relaxation's first steps, and DFT finished it. No distortion of lower symmetry was looked for, except any that an order of spins or orbitals brings, so the crystal may be unstable against one.", "The hull is built from a list of measured and predicted phases of these elements, in the same method. Most of those were relaxed by a learned potential and then loosely by DFT, which in a few left the potential's cell as it was.", "In our tests the cohesive energies of 22 transition metals missed by 0.4 eV per atom on average, and a compound carries its elements' errors in proportion.", "A label such as Cu1 counts that element's sites, in the structure's order.", "The formation energy is relative to fcc Cu, tetragonal In and O₂ molecules.", "Our list of phases has no other structure of this formula, so none was compared.", "Its gap is called direct or indirect in the zone of the magnetic cell, which is twice as large as the crystal's primitive cell and folds its bands.", "r²SCAN can choose the wrong magnetic order, or give one to a crystal that really has none."], "caution": "Some of these results are doubtful; see the notes after them.", "values": {"formation_energy_eV_per_atom": -0.892, "energy_above_hull_meV_per_atom": 40, "cohesive_energy_eV_per_atom": 4.0, "band_gap_eV": 0.46, "gap_is_direct": false, "least_direct_gap_eV": 0.52, "density_g_per_cm3": 6.43, "volume_Å3_per_atom": 10.37, "magnetic_order": "antiferromagnetic", "kind_of_order_is_decided_in_this_method": true, "net_moment_μB_per_formula_unit": 0.0, "dimensions_of_bonding": 3, "is_polar": false, "nearest_neighbours_Å": {"Cu–O": 1.81, "In–O": 2.15}, "neighbours": {"Cu1": "4 O at 1.81 Å [CuO₄ square, angles 85 to 95°]", "Cu2": "6 O (2 at 1.95 and 4 at 2.00 Å) [CuO₆ octahedron, angles 77 to 103°]", "In": "8 O (4 at 2.15 and 4 at 2.43 Å)", "O1": "2 Cu at 1.95 Å and 2 In at 2.15 Å", "O2": "3 Cu (1 at 1.81 and 2 at 2.00 Å) and 1 In at 2.43 Å"}, "shortest_distances_of_other_pairs_Å": {"Cu–Cu": 3.14, "In–In": 3.14, "Cu–In": 3.35}, "lowest_mixture_of_other_formulas": [{"formula": "Cu3O4", "space_group": "P2_1/c", "share_of_atoms": 0.7, "formation_energy_eV_per_atom": -0.668, "structure_is_by_analogy": true}, {"formula": "In2O3", "space_group": "Ia-3", "share_of_atoms": 0.25, "formation_energy_eV_per_atom": -1.851, "structure_is_from": "the Materials Project"}, {"formula": "O2", "space_group": "C2/m", "share_of_atoms": 0.05, "formation_energy_eV_per_atom": -0.028, "structure_is_from": "the Materials Project"}], "energy_above_that_mixture_meV_per_atom": 40}, "structure": {"cell": {"a": 6.859, "b": 9.628, "c": 3.141}, "sites": [["Cu", "2a", 0, 0, 0], ["Cu", "4f", 0.25, 0.25, 0.5], ["In", "2b", 0.5, 0, 0], ["O", "4j", 0, 0.3475, 0.5], ["O", "8p", 0.1938, 0.1276, 0]], "relaxed_in": "r²SCAN", "before_relaxation": {"source": "a calculated one from the Alexandria database", "space_group": "Cmmm", "cell": {"a": 6.9, "b": 9.716, "c": 3.221}, "sites": [["Cu", "2a", 0, 0, 0], ["Cu", "4f", 0.25, 0.25, 0.5], ["In", "2b", 0.5, 0, 0], ["O", "4j", 0, 0.3451, 0.5], ["O", "8p", 0.1966, 0.1278, 0]]}}, "notes_on_the_results": {"notes": ["Through its 4 O, Cu1 shares edges with 2 In, and corners with 8 Cu (Cu–O–Cu 123°). Through its 6 O, Cu2 shares edges with 2 Cu and 4 In, and corners with 6 Cu (Cu–O–Cu 123°). Through its 8 O, In shares edges with 10 Cu and 2 In.", "Without a U, the gap in r²SCAN of a compound with moments on an open d shell can be several times too narrow."]}, "run_times": {"relaxation_and_ground_state": ["The learned potential PET-MAD, first guess at the structure, which DFT may not use (10 atoms): 13 s on 4 vCPUs (AMD EPYC).", "r²SCAN single point, 15 runs: from 3 s (10 atoms, 168 k-points, light settings) to 55 s (20 atoms, 192 k-points, spin-polarised) on 4 vCPUs, summing to 5.5 min.", "r²SCAN single point (10 atoms, 784 k-points, spin-polarised): 10 s on 16 vCPUs (AMD EPYC).", "r²SCAN relaxation, 3 runs (spin-polarised): from 22 s (10 atoms, 384 k-points, 6 steps) to 52 s (20 atoms, 5×5×5 k-mesh, 5 steps) on 4 vCPUs (Intel Xeon 6975P-C), summing to 1.9 min.", "r²SCAN single point with band energies, 2 runs (20 atoms, 192 k-points, spin-polarised): 30 s (bands at 32 k-points) and 37 s (bands at 103 k-points) on 4 vCPUs (AMD EPYC 9R45).", "r²SCAN single point with band energies (20 atoms, 192 k-points, bands at 10 k-points, spin-polarised): 16 s on 16 vCPUs (AMD EPYC).", "Together these used 42 vCPU-minutes."]}}